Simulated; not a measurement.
{"formula": "CsLiHfSe3", "space_group": "Cmcm", "property": "electric field gradients and quadrupole couplings", "method": {"name": "r²SCAN+rVV10", "program": "dft", "known_error": "In our tests on 74 crystals, 83 quadrupole couplings of various elements lay typically 10% from the measured ones, and within 25% four times in five, though small ones can be far off."}, "notes": ["The gradients are for atoms at rest. Vzz is the tensor's principal value of largest size. A coupling is the size of eQVzz/h, for the isotope's tabulated quadrupole moment Q (Stone, IAEA, INDC(NDS)-0833, 2021). A site's number counts its element's sites in the structure's order.", "Spin–orbit coupling is left out, which can move the gradients at and beside Hf. In our tests it moved some heavy elements' by next to nothing, and Bi's in Bi₂Se₃ by over half.", "The remaining notes are on the crystal's structure and ground state.", "The gap in r²SCAN+rVV10 is typically 20 to 30% too narrow, by our tests.", "With spin–orbit coupling a gap in r²SCAN+rVV10 is usually too narrow, so it needn't be nearer the real one than the gap without."], "caution": "Some of these results are doubtful; see the notes after them.", "structure": {"cell": {"a": 3.937, "b": 15.591, "c": 10.401}, "sites": [["Cs", "4c", 0, 0.2596, 0.25], ["Li", "4c", 0, 0.5421, 0.25], ["Hf", "4a", 0, 0, 0], ["Se", "4c", 0, 0.9507, 0.25], ["Se", "8f", 0, 0.3851, 0.5418]], "relaxed_in": "r²SCAN+rVV10", "starting_structure": "a calculated one from the Open Quantum Materials Database"}, "values": {"sites": {"Cs": {"Vzz_1e21_V_per_m2": 9.03, "asymmetry": 0.27, "isotope": "133Cs", "quadrupole_coupling_size_MHz": 0.749, "highest_NQR_line_MHz": 0.159}, "Li": {"Vzz_1e21_V_per_m2": -0.019, "asymmetry": 0.08, "Vzz_axis": "along c", "isotope": "7Li", "quadrupole_coupling_size_MHz": 0.019, "highest_NQR_line_MHz": 0.009}, "Hf": {"Vzz_1e21_V_per_m2": 6.88, "asymmetry": 0.16, "isotope": "177Hf", "quadrupole_coupling_size_MHz": 561, "highest_NQR_line_MHz": 120}, "Se1": {"Vzz_1e21_V_per_m2": 9.78, "asymmetry": 0.45}, "Se2": {"Vzz_1e21_V_per_m2": 4.68, "asymmetry": 0.94}}}, "ground_state": {"method": "r²SCAN+rVV10", "program": "dft", "energy_above_hull_meV_per_atom": 0, "magnetic_order": "none"}, "notes_on_the_results": {"notes": ["Where the asymmetry is near 1, Vzz's sign and axis say little."]}, "run_times": {"this_property": ["r²SCAN+rVV10 single point with electric field gradients (12 atoms, 120 k-points): 40 s on 4 vCPUs (Intel Xeon)."]}}